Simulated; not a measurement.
{"formula": "SrAgScTe3", "space_group": "Pnma", "property": "point defect", "of": {"defect": "Te vacancy", "site": ["Te", "4c", 0.3987, 0.25, 0.0643]}, "method": {"name": "DD-RSH-CAM supercell at one k-point, with the atoms held where r²SCAN+rVV10 left them after a search in PBEsol, and corrected for its size", "program": "VASP 6.6.1, with our DFT code for the band gap and the permittivities, and pydefect 0.10.1 for the correction", "known_error": "Seven anion vacancies' levels were 0.2 eV from measured ones on average."}, "notes": ["The remaining notes are on the crystal's structure and ground state.", "r²SCAN+rVV10 puts Cu's and Ag's filled d levels too high, so such a compound's gap is typically 0.6 to 1.1 eV too narrow, and can close.", "With spin–orbit coupling a gap in r²SCAN+rVV10 is usually too narrow, so it needn't be nearer the real one than the gap without."], "caution": "Some of these results are doubtful; see the notes after them.", "structure": {"cell": {"a": 14.368, "b": 4.301, "c": 11.276}, "sites": [["Ag", "4c", 0.0075, 0.25, 0.0859], ["Sr", "4c", 0.2756, 0.25, 0.5511], ["Sc", "4c", 0.4871, 0.25, 0.8296], ["Te", "4c", 0.1172, 0.25, 0.8683], ["Te", "4c", 0.1451, 0.25, 0.2616], ["Te", "4c", 0.3987, 0.25, 0.0643]], "relaxed_in": "r²SCAN+rVV10", "starting_structure": "a calculated one from the Open Quantum Materials Database"}, "values": {"host_band_gap_eV": 1.31, "stable_charges": [2, 1, 0], "further_charges_may_be_stable": true, "transition_levels": [{"charges": "+2/+1", "above_valence_band_eV": null, "below_conduction_band_eV": null}, {"charges": "+1/0", "above_valence_band_eV": null, "below_conduction_band_eV": null}]}, "ground_state": {"method": "r²SCAN+rVV10", "program": "our DFT code", "energy_above_hull_meV_per_atom": 0, "magnetic_order": "none"}, "notes_on_the_results": {"notes": ["Charges from +2 to 0 were calculated, in a supercell of 72 atoms whose images lie 11.3 Å apart. There, at one mean-value k-point, away from Γ, VASP relaxed seven defect structures with PBEsol, and then, with r²SCAN+rVV10, the best at each charge that the defect held. A relaxation stops, often at its first step in the second functional, once it is predicted to gain under 4 meV more in the first or 8 meV in the second, and that gain is counted. One that runs out of steps may have up to 50 meV left. The size correction (after Kumagai and Oba) uses a static permittivity taken as 14.7 to 19.1 by axis. In our DFT code's perturbation theory with r²SCAN a polar vibration is too near zero in frequency to fix the permittivity, and that vibration is taken as real and very soft. Of three sites it is on the one that is lowest at a charge of +2, by 0.20 and 0.28 eV in PBEsol. Its other charges were started only there, and on another site its levels may differ.", "VASP then ran DD-RSH-CAM on two of the defect's structures and on the perfect cell, with the atoms held. Those are the states that were stable in r²SCAN or might become so, and the hybrid hasn't tested any other charge. The valence-band top is the perfect cell's highest level, moved by r²SCAN's step from its k-point to the true top, and the gap of 1.3 eV is DD-RSH-CAM's by our DFT code. These values leave out spin–orbit coupling, which narrows the ground state's gap by 0.16 eV. DD-RSH-CAM's share of exact exchange falls from 100% at short range to 11% at long range, which is the inverse of the crystal's electronic permittivity, and is half way between at 0.4 Å.", "A carrier that is widely spread in r²SCAN isn't shown to be localised in the hybrid. In so small a cell its exchange with itself and the size correction then make its level too deep, so that isn't settled.", "As the Fermi level rises through the gap, the defect's charge goes from +2 to +1, then 0. (+2/+1) isn't settled, and came out 0.99 eV above the valence-band top and 0.32 eV below the conduction-band bottom. (+1/0) isn't settled: at a charge of 0, a further electron may well be held like the one before it, but this method can't show by how much. It isn't known whether the defect can turn negative.", "Counting from the valence-band top, the study from r²SCAN+rVV10's energies, in HSE06's gap of 1.1 eV, has (+2/+1) not settled; (+1/0) not settled. Not all of that study's levels are settled.", "At a charge of +2, its 3 nearest Sc (at first 2.95 Å away) move about 0.3 Å outwards, and its 2 nearest Sr (at first 3.30 Å away) move about 0.1 Å outwards. At a charge of +1, with one unpaired electron and 74% of the atoms' spin on four Sc, its 3 nearest Sc (at first 2.95 Å away) move about 0.3 Å outwards, and its 2 nearest Sr (at first 3.30 Å away) move about 0.15 Å outwards.", "At a charge of +1 the structure wasn't relaxed in the hybrid, and may spread the electron too far in so polar a crystal, so its level may be deeper.", "The remaining notes are on the crystal's structure and ground state.", "The ground state's band edges weren't searched for again with spin–orbit coupling, so its gap with that may be too wide."]}, "run_times": {"this_property": ["Our DFT code, r²SCAN DFPT permittivity and Born charges with their ground state (24 atoms, 56 k-points, 240-point k-mesh for the density and further k-points of its own for the field's response): 12 min on 16 vCPUs (AMD EPYC).", "Our DFT code, RPA@r²SCAN dielectric matrix at one q-point with its ground state (24 atoms, 2 k-points, 2,907 empty bands, 100 eV screening cutoff): 6.3 min on 16 vCPUs (Intel Xeon).", "Our DFT code, DD-RSH-CAM single point (24 atoms, 12 k-points): 3.0 min on 32 vCPUs (Intel Xeon).", "Our DFT code, r²SCAN single point (24 atoms, 12 k-points): 25 s on 4 vCPUs (AMD EPYC).", "Our DFT code, r²SCAN single point (24 atoms, 56 k-points): 16 s on 16 vCPUs (AMD EPYC).", "Our DFT code, r²SCAN single point with band energies, 2 runs (24 atoms, 40 k-points): 15 s (bands at 4 k-points) and 51 s (bands at 64 k-points) on 16 vCPUs (AMD EPYC).", "Our DFT code, r²SCAN single point with band energies (24 atoms, 32 k-points, bands at 4 k-points): 75 s on 4 vCPUs (Intel Xeon).", "Our DFT code, HSE06 single point, 2 runs (24 atoms, 12 k-points): 2.7 to 2.9 min each on 32 vCPUs (Intel Xeon).", "Our DFT code, r²SCAN DFPT Γ-point phonons, permittivity and Born charges with their ground state (24 atoms, 56 k-points, 240-point k-mesh for the density and further k-points of its own for the field's response): 22 min on 16 vCPUs (Intel Xeon).", "pydefect, finite-size charge corrections, 12 runs: 2 to 6 s each on 4 vCPUs (AMD EPYC), summing to 35 s.", "Its runs, timed or not, include those on the perfect crystal, and the semilocal search for the defect's structures."]}}